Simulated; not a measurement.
{"formula": "Nb2Si", "space_group": "I4/mcm", "property": "phonon-limited electrical resistivity", "method": {"name": "Harmonic phonons and their coupling to the electrons by linear response in r²SCAN, without spin–orbit coupling, and then the Boltzmann equation, whose result our own script scales to the converged plasma energy", "program": "dft", "known_error": "In our tests it gave 0.35 to 1.6 times the measured resistivities of 37 compounds, and typically 0.85 times."}, "notes": ["The mesh of phonons stands for a supercell 15 Å wide. The electrons' smearing of 0.4 eV, with which the phonons were calculated, can hide a weak charge-density wave. For the sums over the Fermi surface, the phonons and their coupling were interpolated onto a much denser mesh.", "The resistivity that is given without an axis is the inverse of the conductivity's mean over directions, the mean free path is a mean too, and the plasma energy a root mean square.", "In our tests on 20 superconductors, λ in r²SCAN was typically 1.5 times the value inferred from experiment."], "caution": "Some of these results are doubtful; see the notes after them.", "values": {"resistivity_300K_microohm_cm": 44, "resistivity_by_axis_300K_microohm_cm": {"a": 57, "c": 30}, "resistivity_rise_300K_percent_per_K": 0.37, "resistivity_77K_microohm_cm": 6.0, "resistivity_of_8nm_wire_along_best_of_three_axes_300K_microohm_cm": 41, "current_weighted_mean_free_path_300K_nm": 4.5, "drude_lifetime_300K_fs": 10, "electronic_thermal_conductivity_by_wiedemann_franz_300K_W_per_m_K": 17, "plasma_energy_eV": 3.3, "plasma_energy_by_axis_eV": {"a": 2.8, "c": 4.0}, "root_mean_square_fermi_speed_1e6_m_per_s": 0.34, "states_of_both_spins_at_fermi_level_per_eV_per_atom": 0.58, "electron_phonon_coupling_lambda": 0.4, "transport_electron_phonon_coupling": 0.43, "phonon_energy_below_which_half_of_the_transport_coupling_lies_meV": 19, "phonon_energy_below_which_half_of_the_resistivity_at_77K_lies_meV": 17}, "structure": {"cell": {"a": 6.186, "c": 5.11}, "sites": [["Nb", "8h", 0.1637, 0.6637, 0], ["Si", "4a", 0, 0, 0.25]], "relaxed_in": "r²SCAN", "starting_structure": "a calculated one, made by putting other elements into a structure from the Materials Project or the Crystallography Open Database and relaxing it with the learned potential PET-OMat"}, "ground_state": {"method": "r²SCAN", "program": "dft", "energy_above_hull_meV_per_atom": 25, "magnetic_order": "none"}, "notes_on_the_results": {"notes": ["In μΩ cm, the resistivity is 1207 times the transport coupling, λ_tr, over the square of the plasma energy in eV, times 0.94 for how fully 300 K excites the phonons, and times 0.96 for the rest: the current favours the states that scatter least, and the bands change within kT of the Fermi level. The rise with temperature and the value at 77 K are by Ziman's formula, which at 77 K lay 10 to 80% above the full Boltzmann equation in our tests.", "The wire is a square one along c, the best of three directions at right angles, whose walls scatter every electron diffusely. Wires in other directions may differ: in our two tests on cubic metals, they gave up to 7% more in NiAl, and about twice as much in ReO₃.", "The mean free path isn't scaled to the converged plasma energy, and its convergence with the mesh for the Fermi surface wasn't checked. With an eighth of the points on the mesh for the Fermi surface, the resistivity comes out 2% lower, and changes by up to 2% along single directions, and the wire's differs by 1%. The full mesh's density of states is within 3% of the converged one. The phonons' own mesh wasn't refined. The phonons were calculated directly at none of the wavevectors that would double the primitive cell, so an instability there could be missed."]}, "run_times": {"this_property": ["r²SCAN single point, 2 runs (6 atoms): 3 s (5×5×5 k-mesh) and 5 s (864 k-points) on 4 vCPUs.", "r²SCAN relaxation (6 atoms, 360 k-points, 2 steps): 4 s on 4 vCPUs (Intel Xeon 6975P-C).", "r²SCAN DFPT electron–phonon coupling with its ground state, Boltzmann resistivity and Eliashberg equations (6 atoms, 6×6×6 k-mesh, 3×3×3 q-mesh, 16×16×16 fine k- and q-mesh): 6.5 min on 16 vCPUs (AMD EPYC).", "Together these used 1.7 vCPU-hours."]}}